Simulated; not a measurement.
{"stack_from_the_bottom_up": "Ru(0001) | about 10 Å of melt-quenched Ti2ON | Ru(0001)", "subject": "The electrical resistance and the adhesion of a thin melt-quenched film between two conductors, as at the floor of a via in a chip's wiring.", "series": ["Conductors on both sides of about 10 Å of melt-quenched Ti2ON (what changes is the conductor)", "Liners between two crystals of Ru(0001) (what changes is the liner, which is one sheet, a film of about 1 nm, or a few such films)"], "method": {"structure": "Plane-wave PAW r²SCAN in our DFT code, at 0 K, with a smooth cutoff centred on 540 eV and no spin–orbit coupling. The slab has 188 atoms and 76 Å², with vacuum beyond it and a dipole correction. Its crystals share one plane lattice, at which each bulk was relaxed along the normal. Each lead's outer planes keep that bulk's spacing, and the upper ones move as one block. The rest was relaxed with 12 k-points in the plane and 0.2 eV of Gaussian smearing, without spin.", "search": "The film's atoms were placed at random and heated to 4250 K between frozen leads, at a chosen density, on the learned potential PET-MAD-XS. It was cooled at once or within up to 7 ps (with every mass set to 40 u), and then briefly warmed to 700 K with the leads and its thickness free. Of 45 such quenches, PET-MAD picked the lowest that kept both leads whole and were nowhere much ordered, or else the least ordered. r²SCAN relaxed 3, which can order one further, and its lowest is given. So they're small samples of a very fast quench, chosen against order, and neither the film's lowest form nor a deposited film.", "resistance": "Landauer transmission at zero bias between two semi-infinite perfect crystals, from plane-wave PAW DFT in our DFT code, in r²SCAN, PBEsol and LDA, all on one structure. The junction's potential comes from a slab of 320 atoms, with about 15 Å or more of each crystal, k-points that span 38 Å or more, a Gaussian smearing of 0.1 eV and no search for lower electronic states. Each crystal's potential comes from a bulk run of its own. The plane waves fade out smoothly around 540 eV in r²SCAN, 510 eV in PBEsol and 540 eV in LDA. The conductance per area, G, is averaged over the electrons' energies at 300 K, with the atoms at rest, and is summed over 74 inequivalent k-points in r²SCAN, on a fixed mesh of 12×12. With G₁ and G₂ the perfect crystals' ballistic conductances, the specific resistance is 1/G − (1/G₁ + 1/G₂)/2, a formula that takes the arriving electrons' directions to be randomised. G is both spins' sum, as if they mixed freely in the crystals. 1 fΩ m² is 10⁻¹⁵ Ω m².", "adhesion": "The stack is parted at the weakest rigid cut that was found, which may run through the film, along one of its faces or just inside a lead. The rigid work of separation leaves each half's atoms as they were. The potentials ranked 56 partings, and r²SCAN their best 2. The relaxed work is the same cut's, and is lowered by any energy that the quenched film frees by rearranging, so that cut or another may relax to much less. The whole film is also parted rigidly from each lead, which strips off any of its light atoms that have bonded to that lead, and can leave one with no neighbour. Each half keeps the stack's plane lattice, and for the relaxed work was shaken and relaxed by r²SCAN, with no search for reconstructions. The energies are single points with 24 k-points and 0.15 eV of smearing, extrapolated to none, each with a search for lower electronic states, which tries other magnetic orders in r²SCAN only. PBEsol and RPBE use r²SCAN's structures, scaled evenly to their own mean volume of the two leads."}, "checks_and_errors": {"resistance": "This method missed its lab check. On sharp joins of 27 pairs of elemental metals, the main method differed from the resistances measured in cold, mostly sputtered multilayers by a factor of 1.8 on average, with 16 too high, and several off by over threefold. A magnet counted by a quarter of the sum of its two spins' resistances. Without the 4 pairs that mix most in those samples the mean factor was 1.6. Where two pairs' measurements differ by over 75%, it ordered them rightly 83% of the time. Through a layer of h-BN it was many orders of magnitude under the one measurement, whose transferred sheet may not have been in clean contact. We found no usable measurement for a conducting liner, a residue or a compound's join. As a second code, SIESTA with TBtrans repeated 88 of our smaller junctions in PBEsol, on the same structures and by the same formula. Of those, 53 had a liner or residue, and 81 were drawn at random. It gave no result on 2 more. It hadn't finished 2 more. Our DFT code's whole resistance differed from SIESTA's by a median 1.9%, and by at most 17%.", "adhesion": "Works of adhesion missed our lab check, on 12 similar pairs, nearly all with Cu. Clean cells at 0 K differed from the measurements, most of which were made hot, by 99% of their size on average (10 too high).", "our_tests_of_these_stacks": "In 12 stacks without a quenched film, longer leads with refined k-points moved the resistance by under 4%, but by 9% through graphene, and in eight denser k-points moved the work by under 1%. The other samples show how much the arrangement matters. No wider repeat or slower quench was tried.", "limits": "Each sample is one small periodic patch, whose atoms are at rest. Semilocal functionals can make an oxide or a nitride conduct too well."}, "layers_in_r²SCAN": {"lower Ru": {"crystal": "hcp", "surface_cells": 12, "principal_strains_in_the_plane_percent": [0.0, 0.0], "strain_along_the_normal_percent": 0.0}, "Ti2ON": {"atoms": {"Ti": 34, "O": 17, "N": 17}, "atoms_per_nm2": 89.5, "range_of_their_heights_A": 8.61}, "upper Ru": {"crystal": "hcp", "surface_cells": 12, "principal_strains_in_the_plane_percent": [0.0, 0.0], "strain_along_the_normal_percent": 0.0, "least_angle_between_its_closest_rows_and_those_of_the_crystal_below_deg": 0}}, "resistance": {"by_method": {"r²SCAN": {"specific_resistance_fOhm_m2": 6.24, "conductance_per_fOhm_m2": 0.1465, "perfect_crystal's_ballistic_conductance_per_fOhm_m2": 1.69, "percent_of_channels_reflected": 91.3, "specific_resistance_by_spin_fOhm_m2": {"up": 11.6, "down": 13.4}, "change_in_the_resistance_on_every_other_k_point_percent": -0.9}, "PBEsol": {"specific_resistance_fOhm_m2": 5.59, "conductance_per_fOhm_m2": 0.1616, "perfect_crystal's_ballistic_conductance_per_fOhm_m2": 1.68, "percent_of_channels_reflected": 90.4, "specific_resistance_by_spin_fOhm_m2": {"up": 11.2, "down": 11.2}, "change_in_the_resistance_on_every_other_k_point_percent": -0.4}, "LDA": {"specific_resistance_fOhm_m2": 5.44, "conductance_per_fOhm_m2": 0.1657, "perfect_crystal's_ballistic_conductance_per_fOhm_m2": 1.69, "percent_of_channels_reflected": 90.2, "specific_resistance_by_spin_fOhm_m2": {"up": 10.9, "down": 10.9}, "change_in_the_resistance_on_every_other_k_point_percent": -0.8}}, "range_across_methods_as_percent_of_their_mean": 13.8, "what_it_adds_to_a_via_of_10_by_10_nm_in_r²SCAN_ohm": 62.4, "spin": "r²SCAN's resistance is with spin, and with moments of up to 0.2 μB at or near the film. Without spin the same structure has 6.29 fΩ m² (within 1%). PBEsol and LDA lost those moments, which may be an artefact of r²SCAN, so the value without spin is the one to compare across methods.", "r²SCAN_without_spin": {"specific_resistance_fOhm_m2": 6.29, "conductance_per_fOhm_m2": 0.1453, "perfect_crystal's_ballistic_conductance_per_fOhm_m2": 1.69, "percent_of_channels_reflected": 91.4, "change_in_the_resistance_on_every_other_k_point_percent": -0.9}}, "adhesion": {"the weakest cut": {"rigid_work_of_separation_J_m2": {"r²SCAN": 3.68, "PBEsol": 3.8, "RPBE": 2.87}, "relaxed_work_of_separation_J_m2": {"r²SCAN": 1.73, "PBEsol": 1.75, "RPBE": 0.97}, "where": "The cut leaves 24 Ti + 13 N + 12 O of the film below it and 10 Ti + 5 O + 4 N above.", "work_functions_of_the_relaxed_faces_in_r²SCAN_eV": {"lower half": 3.2, "upper half": 3.32}}, "lower Ru | Ti2ON": {"rigid_work_of_parting_the_whole_film_from_that_lead_J_m2": {"r²SCAN": 4.75, "PBEsol": 5.04, "RPBE": 4.1}}, "Ti2ON | upper Ru": {"rigid_work_of_parting_the_whole_film_from_that_lead_J_m2": {"r²SCAN": 4.57, "PBEsol": 4.83, "RPBE": 3.95}}}, "other_samples": [{"r²SCAN_energy_over_the_given_form_J_m2": 0.031, "r²SCAN_specific_resistance_fOhm_m2": 6.54, "r²SCAN_rigid_work_of_separation_J_m2": 2.5, "r²SCAN_relaxed_work_of_separation_J_m2": 1.33, "notes": ["The film is disordered, apart from any layering.", "The cut leaves 26 Ti + 14 O + 12 N of the film below it and 8 Ti + 5 N + 3 O above.", "As the halves relaxed, 9 of the film's 68 atoms moved by over 0.5 Å, and the furthest went 1.4 Å."]}, {"r²SCAN_energy_over_the_given_form_J_m2": 0.153, "r²SCAN_specific_resistance_fOhm_m2": 5.06, "r²SCAN_rigid_work_of_separation_J_m2": 4.56, "r²SCAN_relaxed_work_of_separation_J_m2": 2.1, "notes": ["The film is disordered, apart from any layering.", "The cut leaves 7 Ti + 3 N + 3 O of the film below it and 27 Ti + 14 N + 14 O above.", "As the halves relaxed, 17 of the film's 68 atoms moved by over 0.5 Å, and the furthest went 2.3 Å."]}], "with_copper_for_comparison": {"Cu(111) | about 10 Å of melt-quenched Ti2ON | Cu(111)": {"specific_resistance_fOhm_m2": {"r²SCAN": 4.04, "PBEsol": 3.4, "LDA": 3.38}, "rigid_work_of_separation_J_m2": {"r²SCAN": 2.69, "PBEsol": 2.88, "RPBE": 2.09}, "notes": ["The cut parts the whole film cleanly from the lower lead.", "r²SCAN's resistance is with spin, and with moments of up to 0.7 μB at or near the film. Without spin the same structure has 3.58 fΩ m² (11% less). PBEsol and LDA lost those moments, which may be an artefact of r²SCAN, so the value without spin is the one to compare across methods."]}}, "bonds_and_charges_in_r²SCAN": {"Ti2ON": {"its_atoms": {"Ti": {"atoms": 34, "mean_bader_charge_e": 1.73, "mean_hirshfeld_moment_muB": 0.02}, "O": {"atoms": 17, "mean_bader_charge_e": -1.32, "mean_hirshfeld_moment_muB": 0.0}, "N": {"atoms": 17, "mean_bader_charge_e": -1.67, "mean_hirshfeld_moment_muB": 0.0}}, "their_neighbours": {"N-N": {"shortest_A": 2.47}, "N-O": {"shortest_A": 2.49}, "N-Ti": {"shortest_A": 1.89, "within_2.59_A": {"for_each_atom": 4.9, "mean_A": 2.09}}, "N-Ru": {"shortest_A": 2.13, "within_2.59_A": {"for_each_atom": 0.1, "mean_A": 2.13}}, "O-N": {"shortest_A": 2.49}, "O-O": {"shortest_A": 2.4}, "O-Ti": {"shortest_A": 1.9, "within_2.53_A": {"for_each_atom": 4.0, "mean_A": 2.05}}, "O-Ru": {"shortest_A": 2.91}, "Ti-N": {"shortest_A": 1.89, "within_2.59_A": {"for_each_atom": 2.4, "mean_A": 2.09}}, "Ti-O": {"shortest_A": 1.9, "within_2.53_A": {"for_each_atom": 2.0, "mean_A": 2.05}}, "Ti-Ti": {"shortest_A": 2.57, "within_3.48_A": {"for_each_atom": 7.2, "mean_A": 3.04}}, "Ti-Ru": {"shortest_A": 2.37, "within_3.48_A": {"for_each_atom": 1.6, "mean_A": 2.86}}}, "the_leads'_atoms_that_it_touches_beyond_that_range": {"Ru": {"atoms": 24, "mean_bader_charge_e": -0.36, "mean_hirshfeld_moment_muB": 0.0}}}, "the leads' deeper relaxed planes": {"lower Ru": {"Ru": {"atoms": 24, "mean_bader_charge_e": 0.01, "mean_hirshfeld_moment_muB": 0.0}}, "upper Ru": {"Ru": {"atoms": 24, "mean_bader_charge_e": 0.01, "mean_hirshfeld_moment_muB": 0.0}}}, "net_bader_charge_e_per_nm2": {"lower Ru": -5.1, "Ti2ON": 10.7, "upper Ru": -5.6}}, "notes": ["The film is partly ordered: in its most ordered slice of 16 heavy atoms, the strongest Bragg peak off the normal has 0.86 of a lattice's amplitude, against 0.70 for random places.", "Of its 17 O atoms, the lower lead bonds to none and the upper to none.", "Of its 17 N atoms, the lower lead bonds to 1 and the upper to none.", "As the halves relaxed, 22 of the film's 68 atoms moved by over 0.5 Å, and the furthest went 2.4 Å.", "In PBEsol and LDA: some or all of the moments that the run started with faded.", "The largest moment between the leads is 0.2 μB in r²SCAN, 0.0 μB in PBEsol and 0.0 μB in LDA.", "r²SCAN found moments of up to 0.2 μB in the stack, 0.3 μB in the lower half, 0.5 μB in the upper half, 1.5 μB in the rigid lower half and 1.3 μB in the rigid upper half, counting the slab's far faces.", "PBEsol found moments of up to 1.0 μB in the rigid lower half and 0.8 μB in the rigid upper half, counting the slab's far faces.", "RPBE found moments of up to 1.3 μB in the rigid lower half and 1.0 μB in the rigid upper half, counting the slab's far faces."], "structure": {"about": "The relaxed slab. Its first 24 atoms and its next 24 are perfect crystal, which the lower and the upper lead continue.", "cell_A": [[9.3682, 0.0, 0.0], [-4.6841, 8.1131, 0.0], [0.0, 0.0, 43.0]], "atoms_A": [["Ru", 0.0, 0.0, 8.631], ["Ru", 0.0, 2.704, 8.631], ["Ru", 0.0, 5.409, 8.631], ["Ru", 4.684, 0.0, 8.631], ["Ru", 4.684, 2.704, 8.631], ["Ru", 4.684, 5.409, 8.631], ["Ru", -2.342, 6.761, 8.631], ["Ru", 2.342, 1.352, 8.631], ["Ru", 2.342, 4.057, 8.631], ["Ru", 2.342, 6.761, 8.631], ["Ru", 7.026, 1.352, 8.631], ["Ru", -2.342, 4.057, 8.631], ["Ru", -3.903, 6.761, 6.5], ["Ru", 0.781, 1.352, 6.5], ["Ru", 0.781, 4.057, 6.5], ["Ru", 0.781, 6.761, 6.5], ["Ru", 5.465, 1.352, 6.5], ["Ru", 5.465, 4.057, 6.5], ["Ru", -1.561, 5.409, 6.5], ["Ru", 3.123, 0.0, 6.5], ["Ru", 3.123, 2.704, 6.5], ["Ru", 3.123, 5.409, 6.5], ["Ru", 7.807, 0.0, 6.5], ["Ru", -1.561, 2.704, 6.5], ["Ru", 4.399, 1.702, 33.764], ["Ru", -0.285, 7.11, 33.764], ["Ru", -0.285, 4.406, 33.764], ["Ru", -0.285, 1.702, 33.764], ["Ru", 4.399, 7.11, 33.764], ["Ru", 4.399, 4.406, 33.764], ["Ru", 2.057, 3.054, 33.764], ["Ru", 2.057, 0.35, 33.764], ["Ru", -2.627, 5.758, 33.764], ["Ru", 6.741, 3.054, 33.764], ["Ru", 6.741, 0.35, 33.764], ["Ru", 2.057, 5.758, 33.764], ["Ru", 5.18, 0.35, 35.895], ["Ru", 0.496, 5.758, 35.895], ["Ru", 0.496, 3.054, 35.895], ["Ru", 0.496, 0.35, 35.895], ["Ru", 5.18, 5.758, 35.895], ["Ru", 5.18, 3.054, 35.895], ["Ru", 2.838, 1.702, 35.895], ["Ru", -1.846, 7.11, 35.895], ["Ru", -1.846, 4.406, 35.895], ["Ru", 7.522, 1.702, 35.895], ["Ru", 2.838, 7.11, 35.895], ["Ru", 2.838, 4.406, 35.895], ["Ru", -3.87, 6.837, 15.045], ["Ru", 0.767, 1.363, 14.929], ["Ru", 0.783, 3.988, 15.066], ["Ru", 0.678, 6.727, 14.868], ["Ru", 5.434, 1.381, 15.015], ["Ru", 5.456, 4.065, 15.197], ["Ru", -1.552, 5.407, 15.083], ["Ru", -1.559, 8.098, 14.999], ["Ru", 3.108, 2.695, 15.106], ["Ru", 3.041, 5.394, 15.072], ["Ru", 7.834, 0.062, 14.917], ["Ru", 7.776, 2.703, 14.991], ["Ru", 0.014, -0.003, 12.842], ["Ru", -0.005, 2.712, 12.849], ["Ru", -0.01, 5.367, 12.85], ["Ru", 4.677, 0.006, 12.848], ["Ru", 4.675, 2.732, 12.956], ["Ru", 4.672, 5.408, 12.935], ["Ru", -2.342, 6.752, 12.857], ["Ru", 2.362, 1.363, 12.861], ["Ru", 2.341, 4.045, 12.875], ["Ru", 2.345, 6.745, 12.888], ["Ru", 7.009, 1.364, 12.875], ["Ru", 6.99, 4.064, 12.94], ["Ru", 5.457, 6.748, 10.76], ["Ru", 0.783, 1.353, 10.757], ["Ru", 0.79, 4.056, 10.755], ["Ru", 0.778, 6.756, 10.754], ["Ru", 5.453, 1.366, 10.764], ["Ru", 5.46, 4.06, 10.777], ["Ru", -1.573, 5.398, 10.767], ["Ru", 3.117, -0.003, 10.759], ["Ru", 3.134, 2.714, 10.768], ["Ru", 3.126, 5.406, 10.768], ["Ru", 7.8, 0.002, 10.753], ["Ru", -1.576, 2.716, 10.77], ["Ru", 5.067, 0.359, 27.308], ["Ru", 0.499, 5.858, 27.313], ["Ru", 0.465, 2.986, 27.43], ["Ru", 0.516, 0.401, 27.336], ["Ru", 5.212, 5.717, 27.382], ["Ru", 5.202, 3.072, 27.381], ["Ru", 2.846, 1.735, 27.465], ["Ru", -1.855, 7.11, 27.342], ["Ru", -1.828, 4.404, 27.358], ["Ru", 7.568, 1.731, 27.396], ["Ru", 2.897, 7.025, 27.34], ["Ru", 2.765, 4.396, 27.502], ["Ru", 4.407, 1.708, 29.517], ["Ru", -0.3, 7.118, 29.499], ["Ru", -0.279, 4.418, 29.515], ["Ru", -0.312, 1.68, 29.558], ["Ru", 4.397, 7.115, 29.467], ["Ru", 4.415, 4.396, 29.537], ["Ru", 2.044, 3.031, 29.578], ["Ru", 2.047, 0.337, 29.504], ["Ru", -2.606, 5.756, 29.483], ["Ru", 6.744, 3.073, 29.497], ["Ru", 6.732, 0.344, 29.442], ["Ru", 2.042, 5.793, 29.527], ["Ru", 5.179, 0.345, 31.619], ["Ru", 0.493, 5.771, 31.63], ["Ru", 0.479, 3.052, 31.635], ["Ru", 0.489, 0.34, 31.632], ["Ru", 5.183, 5.764, 31.62], ["Ru", 5.183, 3.047, 31.633], ["Ru", 2.841, 1.694, 31.643], ["Ru", -1.85, 7.108, 31.626], ["Ru", -1.851, 4.409, 31.627], ["Ru", 7.505, 1.699, 31.627], ["Ru", 2.84, 7.117, 31.63], ["Ru", 2.832, 4.416, 31.634], ["Ti", 2.647, 2.892, 22.716], ["O", 6.042, 2.424, 19.54], ["Ti", 0.408, 2.538, 20.715], ["N", 3.598, 2.621, 18.62], ["N", -0.389, 0.736, 20.29], ["Ti", 0.154, 7.029, 18.823], ["O", -3.71, 6.581, 18.905], ["N", -0.988, 7.871, 20.308], ["Ti", -4.103, 7.091, 25.156], ["Ti", 0.784, 7.306, 21.7], ["N", 1.173, 7.455, 23.811], ["Ti", 3.927, 6.903, 19.894], ["Ti", -0.06, 1.066, 17.187], ["N", 1.718, 6.873, 19.954], ["Ti", 6.953, 0.675, 19.36], ["Ti", 2.95, 6.362, 23.681], ["Ti", 6.823, 2.988, 21.367], ["Ti", 8.096, 0.552, 22.094], ["Ti", -1.827, 5.978, 20.549], ["N", 3.908, 3.718, 21.354], ["Ti", 0.937, 4.218, 25.46], ["Ti", -0.47, 4.402, 17.252], ["Ti", 5.015, 5.223, 22.102], ["Ti", -0.583, 4.398, 22.633], ["N", -2.415, 7.558, 24.347], ["O", 3.406, 5.217, 18.799], ["N", 4.794, 5.468, 24.076], ["Ti", 1.597, 0.245, 19.901], ["Ti", 2.685, 1.234, 25.106], ["N", 2.073, 1.563, 21.344], ["Ti", 4.245, 1.658, 20.555], ["Ti", 4.914, 4.021, 19.117], ["O", 2.309, 4.616, 24.151], ["O", 1.742, 0.649, 17.992], ["N", 5.557, 4.288, 17.31], ["Ti", 5.161, 1.311, 23.478], ["Ti", -1.946, 8.029, 22.477], ["N", -0.855, 6.295, 22.354], ["Ti", -0.558, 1.855, 24.628], ["O", -1.138, 2.571, 17.867], ["N", 6.168, 1.087, 21.638], ["Ti", 6.723, 0.22, 25.445], ["Ti", -2.438, 6.745, 17.314], ["N", -0.821, 2.415, 22.42], ["O", -1.296, 5.666, 18.637], ["O", 6.74, 2.111, 24.551], ["O", 1.154, 4.085, 21.901], ["N", 3.471, 7.749, 17.967], ["O", 3.935, 2.613, 24.25], ["Ti", 2.318, 3.962, 17.634], ["N", 5.477, 0.578, 17.868], ["Ti", 6.57, 4.051, 24.976], ["Ti", 3.586, 1.197, 17.314], ["N", 8.513, 0.034, 24.103], ["Ti", -0.542, 6.769, 24.589], ["O", 6.6, 4.152, 22.88], ["O", -3.358, 6.938, 21.445], ["O", -0.758, 4.627, 24.541], ["Ti", 1.905, 7.351, 16.845], ["Ti", 6.322, 2.469, 17.222], ["Ti", 2.331, 4.913, 20.539], ["O", 1.03, 5.694, 17.644], ["Ti", 3.88, 4.256, 25.398], ["N", 3.285, 6.48, 21.82], ["O", 1.174, 3.698, 19.333], ["Ti", 4.403, 6.015, 17.139], ["O", 6.208, 4.627, 20.489], ["O", 1.271, 2.361, 24.26]]}, "run_times": ["r²SCAN relaxation of a bulk crystal, in our DFT code (2 atoms): 13 s on 8 vCPUs (AMD EPYC).", "r²SCAN relaxation of the bulk crystals on their common plane lattice, in our DFT code (2 atoms): 13 s on 16 vCPUs (AMD EPYC).", "melting and quenching of the film with the learned potentials PET-MAD-XS and PET-MAD (188 atoms): 1,334 s on 16 vCPUs (Intel Xeon).", "r²SCAN relaxation of the stack, in our DFT code, 3 runs (188 atoms): 38 to 152 s each on one H200.", "r²SCAN single point, in our DFT code, 27 runs (60 to 188 atoms): 43 to 603 s each on one H200.", "search for the weakest rigid cut with the learned potentials PET-MAD-XS and PET-MAD, 3 runs (188 atoms): 94 to 138 s each on 16 vCPUs (AMD EPYC, Intel Xeon).", "r²SCAN relaxation of one of the parted halves, in our DFT code, 8 runs (73 to 115 atoms): 17 to 80 s each on one H200.", "PBEsol relaxation of a bulk crystal, in our DFT code (2 atoms): 8 s on 16 vCPUs (AMD EPYC).", "PBEsol single point, in our DFT code, 9 runs (60 to 188 atoms): 20 to 74 s each on one H200.", "RPBE relaxation of a bulk crystal, in our DFT code (2 atoms): 6 s on 16 vCPUs (AMD EPYC).", "RPBE single point, in our DFT code, 9 runs (60 to 188 atoms): 23 to 67 s each on one H200.", "r²SCAN single point, in our DFT code, in which at least one calculation stopped for want of memory, 2 runs: 568 to 572 s each on 16 vCPUs (AMD EPYC).", "r²SCAN transmission in our DFT code, 3 runs (320 atoms): 585 to 646 s each on one H200.", "PBEsol transmission in our DFT code (320 atoms): 415 s on one H200.", "LDA transmission in our DFT code (320 atoms): 405 s on one H200.", "r²SCAN transmission in our DFT code (320 atoms): 242 s on one H100."]}